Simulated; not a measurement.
{"formula": "ZnAl2", "space_group": "I4/mmm", "property": "Bader charges", "method": {"name": "r²SCAN, with Bader's analysis of the density", "program": "our DFT code", "known_error": "In our tests on over 100 crystals, our DFT code's and VASP's mean charges of an element differed by 0.01 e in the median, and by about 0.3 e at most, in perchlorates, where our DFT code's match a calculation with all the electrons."}, "notes": ["A Bader charge is not an oxidation state: in a salt it's usually smaller, and in an alloy it also counts how the atoms share the space.", "Our own script averages the atoms' charges, and gives any maximum of the density on a bond between two like atoms of a non-metal or metalloid to those atoms.", "Electrons between the atoms, as in an electride, count as an atom's unless the density has a maximum there."], "structure": {"cell": {"a": 2.819, "c": 11.691}, "sites": [["Zn", "2a", 0, 0, 0], ["Al", "4e", 0, 0, 0.336]], "relaxed_in": "r²SCAN", "starting_structure": "a calculated one from the Alexandria database"}, "values": {"mean_charges_e": {"Zn": -0.55, "Al": 0.28}, "mean_basin_volumes_Å3": {"Zn": 17.0, "Al": 14.7}}, "ground_state": {"method": "r²SCAN", "program": "our DFT code", "energy_above_hull_meV_per_atom": 31, "magnetic_order": "none"}, "run_times": {"this_property": ["Our DFT code, r²SCAN single point with Bader charges (3 atoms, 4,608 k-points): 9 s on 4 vCPUs (AMD EPYC)."]}}